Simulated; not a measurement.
{"material": "GaN with Li on 12.5% of the cation sites and P on 12.5% of the cation sites, stress-free", "wanted": "its permittivity, stiffness and piezoelectric constants", "series": ["GaN with 6 Li on cation sites and 6 X on cation sites, in a cell of 48 formula units, stress-free: the element X changes", "GaN with n Li on cation sites and n P on cation sites, in a cell of 48 formula units, stress-free: the number n changes"], "method": "Plane-wave PAW DFT in our DFT code, at 0 K, in a neutral periodic cell of 48 formula units, Ga36Li6P6N48, with a smooth cutoff centred at 570 eV (510 in HSE06). Structures were searched with the learned potential PET-MAD, and relaxed on the forces of r²SCAN+rVV10. The cations are in one fixed quasi-random arrangement. The cell's a and c are relaxed, and it keeps its hexagonal shape. Values in r²SCAN, PBEsol, LDA and HSE06 are each relaxed again in that functional, on its own lattice. Gaps are between the last filled and the first empty level on four k-points that include Γ, after a search for lower electronic states. Optical permittivities and Born charges are by perturbation theory, on k-points that our DFT code refines. The ions' harmonic response, the stiffness and the Berry phases are by finite differences on a shifted 2×2×2 k-mesh, and in HSE06 on those four points.", "definitions": "Permittivities are relative and at fixed strain, stiffnesses are at fixed field, and piezoelectric constants are the proper ones. All are those of one domain, with no part from moving walls, hopping defects or a change of phase. Axis 3 is c, from a cation to the anion that it bonds along c, and the tensors are averaged about it. d33f = e33/C33 and e31f = e31 − e33·C13/C33 are a clamped film's, kt² = e33²/(e33² + ε₀·ε33·C33), and the sound speed is the longitudinal one at open circuit. The effective polar frequency is that at which one vibration with all the Born charges' strength would give the ions' part of the permittivity. The shifts are means along axis 3, for a field or a strain along it, and linearity is tested only there. Coordinations are Hoppe's effective ones.", "known_errors": ["Mean errors of r²SCAN+rVV10 against measurements at room temperature, with marks that were set beforehand: undoped wurtzites' stiffness, 5% on 15 values (mark 10%); undoped wurtzites' piezoelectric constants, 17% on 6 values (mark 20%); undoped wurtzites' static permittivity, 8% on 5 values (mark 15%); d33 in wurtzite alloys other than AlScN, 57% on 4 values (mark 30%), which misses; their gain in d33, 37% on 6 changes with doping (mark 50%); wurtzites' optical permittivity, 12% on 11 values (mark 10%) and 37% on 5 changes with doping (mark 50%), which misses.", "For GaN alone, the sizes were off by these amounts: static permittivity +0 to +1% (2 values); stiffness −2 to +5% (5 values); optical permittivity +1% (1 value).", "Most alloys' measured values are films' or resonators', and laboratories differ by up to about half, so that error may not all be the method's. Strained films, GaN's piezoelectric constants and hosts other than AlN, GaN and ZnO weren't checked against measurements.", "Against denser k-meshes, in three alloys, the semilocal permittivities, stiffnesses and e33 moved by 0.2% at most, and the shears' e by under 2%.", "In 8 polar cells VASP, along our DFT code's patterns of shifts, differed on average by 12.6% in the ions' part of ε33, 1.2% in e33 and 0.3% in C33.", "In 12 nitride alloys, the standard deviation between two or three quasi-random arrangements was 0 to 8% in e33, 1 to 12% in d33f and 0 to 5% in ε33."], "phases": {"wurtzite": {"static_permittivity_33": {"r²SCAN+rVV10": 12.98, "r²SCAN": 13.01, "PBEsol": 13.83, "LDA": 13.54, "HSE06": 12.69}, "static_permittivity_11": {"r²SCAN+rVV10": 10.6, "r²SCAN": 10.69, "PBEsol": 11.32, "LDA": 10.89, "HSE06": 10.33}, "optical_permittivity_33": {"r²SCAN+rVV10": 5.45, "r²SCAN": 5.42, "PBEsol": 5.97, "LDA": 5.82, "HSE06": 5.09}, "optical_permittivity_11": {"r²SCAN+rVV10": 5.28, "r²SCAN": 5.26, "PBEsol": 5.77, "LDA": 5.62, "HSE06": 4.94}, "e33_C_per_m2": {"r²SCAN+rVV10": 0.38, "r²SCAN": 0.28, "PBEsol": 0.34, "LDA": 0.43, "HSE06": 0.29}, "e31_C_per_m2": {"r²SCAN+rVV10": -0.34, "r²SCAN": -0.31, "PBEsol": -0.34, "LDA": -0.38, "HSE06": -0.31}, "e15_C_per_m2": {"r²SCAN+rVV10": -0.25, "r²SCAN": -0.22, "PBEsol": -0.24, "LDA": -0.26, "HSE06": -0.22}, "d33_pm_per_V": {"r²SCAN+rVV10": 1.9, "r²SCAN": 1.5, "PBEsol": 1.9, "LDA": 2.2, "HSE06": 1.6}, "d31_pm_per_V": {"r²SCAN+rVV10": -1.2, "r²SCAN": -1.1, "PBEsol": -1.3, "LDA": -1.4, "HSE06": -1.1}, "d15_pm_per_V": {"r²SCAN+rVV10": -3.1, "r²SCAN": -2.7, "PBEsol": -3.2, "LDA": -3.3, "HSE06": -2.7}, "d33f_pm_per_V": {"r²SCAN+rVV10": 1.25, "r²SCAN": 0.93, "PBEsol": 1.2, "LDA": 1.42, "HSE06": 0.97}, "e31f_C_per_m2": {"r²SCAN+rVV10": -0.44, "r²SCAN": -0.38, "PBEsol": -0.43, "LDA": -0.5, "HSE06": -0.39}, "thickness_coupling_kt2_percent": {"r²SCAN+rVV10": 0.4, "r²SCAN": 0.2, "PBEsol": 0.3, "LDA": 0.5, "HSE06": 0.2}, "C33_GPa": {"r²SCAN+rVV10": 305, "r²SCAN": 299, "PBEsol": 285, "LDA": 306, "HSE06": 297}, "C11_GPa": {"r²SCAN+rVV10": 290, "r²SCAN": 285, "PBEsol": 270, "LDA": 290, "HSE06": 288}, "C12_GPa": {"r²SCAN+rVV10": 107, "r²SCAN": 102, "PBEsol": 100, "LDA": 110, "HSE06": 102}, "C13_GPa": {"r²SCAN+rVV10": 81, "r²SCAN": 78, "PBEsol": 77, "LDA": 83, "HSE06": 79}, "C44_GPa": {"r²SCAN+rVV10": 81, "r²SCAN": 82, "PBEsol": 76, "LDA": 80, "HSE06": 84}, "sound_speed_along_c_km_per_s": {"r²SCAN+rVV10": 7.59, "r²SCAN": 7.53, "PBEsol": 7.35, "LDA": 7.52, "HSE06": 7.5}, "gap_eV": {"r²SCAN+rVV10": 1.43, "r²SCAN": 1.43, "PBEsol": 1.03, "LDA": 1.19, "HSE06": 2.33}, "lattice_constants_A": {"r²SCAN+rVV10": [3.151, 5.151], "r²SCAN": [3.159, 5.164], "PBEsol": [3.156, 5.163], "LDA": [3.125, 5.115], "HSE06": [3.158, 5.16]}, "what_explains_them_in_r²SCAN+rVV10": {"c_over_a": 1.635, "mean_u": 0.3832, "least_and_most_buckling_of_a_column_A": [-0.06, 0.86], "volume_per_cation_site_A3": 22.14, "density_g_per_cm3": 5.328, "by_element": {"Ga": {"coordination": 3.8, "bond_A": 1.93, "bader_charge_e": 1.66, "born_charge_11_33_e": [2.67, 2.76], "shift_against_N_pm_per_MV_per_cm": 0.39, "shift_against_N_pm_per_percent_of_strain": 0.56}, "P": {"coordination": 3.7, "bond_A": 1.678, "bader_charge_e": 3.25, "born_charge_11_33_e": [3.31, 3.36], "shift_against_N_pm_per_MV_per_cm": 0.08, "shift_against_N_pm_per_percent_of_strain": 0.74}, "Li": {"coordination": 3.6, "bond_A": 1.997, "bader_charge_e": 0.88, "born_charge_11_33_e": [0.99, 1.09], "shift_against_N_pm_per_MV_per_cm": 0.52, "shift_against_N_pm_per_percent_of_strain": -0.54}, "N": {"coordination": 3.4, "bond_A": 1.868, "bader_charge_e": -1.76, "born_charge_11_33_e": [-2.54, -2.63]}}, "largest_shear_stress_that_the_held_shape_leaves_GPa": 0.8, "effective_polar_frequency_11_33_per_cm": [509, 443], "ions'_part_of_the_permittivity_33": {"linear": 7.54, "between fields of ±1 MV/cm": 7.54}, "with_the_ions_clamped": {"e33_C_per_m2": -0.73, "C33_GPa": 443}, "ions'_part_of_e33_C_per_m2": {"linear": 1.11, "between strains of ±0.5%": 1.11}}}}, "changes": {"from": "GaN, stress-free", "the wurtzite phase's static permittivity along c": {"r²SCAN+rVV10": 2.44, "r²SCAN": 2.38, "PBEsol": 2.64, "LDA": 2.84, "HSE06": 2.41, "methods_agree_on_the_sign": "yes"}, "the wurtzite phase's e33, in C/m²": {"r²SCAN+rVV10": -0.41, "r²SCAN": -0.45, "PBEsol": -0.41, "LDA": -0.38, "HSE06": -0.48, "methods_agree_on_the_sign": "yes"}, "the wurtzite phase's d33 with its plane clamped, in pm/V": {"r²SCAN+rVV10": -0.71, "r²SCAN": -0.89, "PBEsol": -0.76, "LDA": -0.56, "HSE06": -0.95, "methods_agree_on_the_sign": "yes"}, "the wurtzite phase's thickness coupling kt², in %": {"r²SCAN+rVV10": -1.2, "r²SCAN": -1.2, "PBEsol": -1.2, "LDA": -1.2, "HSE06": -1.4, "methods_agree_on_the_sign": "yes"}, "the wurtzite phase's C33, in GPa": {"r²SCAN+rVV10": -99, "r²SCAN": -100, "PBEsol": -97, "LDA": -103, "HSE06": -104, "methods_agree_on_the_sign": "yes"}}, "r²SCAN+rVV10_structure_of_the_wurtzite_phase": {"cell_A": [[9.452, 0.0, 0.0], [0.0, 10.914, 0.0], [0.0, 0.0, 10.302]], "fractional_positions": {"Ga": "0.9861 0.9969 0.0041; 0.1711 0.2537 0.9994; 0.0041 0.1697 0.2567; 0.1703 0.4160 0.2583; 0.0143 0.9942 0.5036; 0.1812 0.2388 0.5125; 0.0078 0.1652 0.7523; 0.1778 0.4120 0.7439; 0.9975 0.5008 0.9970; 0.9868 0.6660 0.2532; 0.1640 0.9147 0.2454; 0.0099 0.5009 0.5059; 0.1708 0.7507 0.5029; 0.0084 0.6673 0.7469; 0.1804 0.9047 0.7635; 0.3316 0.1605 0.2445; 0.4972 0.4155 0.2541; 0.4953 0.2372 0.5132; 0.3236 0.5092 0.0060; 0.4660 0.7630 0.9488; 0.4966 0.9274 0.2571; 0.5058 0.7473 0.5020; 0.5250 0.9136 0.7215; 0.8277 0.2561 0.9987; 0.6633 0.1655 0.2476; 0.6716 0.0007 0.4968; 0.8359 0.2402 0.5070; 0.6555 0.1736 0.7534; 0.8352 0.4149 0.7476; 0.6613 0.5043 0.9917; 0.8129 0.7588 0.9987; 0.8249 0.9238 0.2536; 0.6647 0.4934 0.5070; 0.8432 0.7521 0.5042; 0.6701 0.6627 0.7442; 0.8443 0.9185 0.7544", "P": "0.1392 0.7546 0.0044; 0.4949 0.2633 0.0040; 0.3534 0.6638 0.2627; 0.3381 0.4932 0.5052; 0.8387 0.4165 0.2583; 0.6730 0.6561 0.2635", "Li": "0.3262 0.0139 0.9945; 0.3358 0.9978 0.4705; 0.3467 0.1669 0.7708; 0.4988 0.4132 0.7429; 0.3320 0.6607 0.7327; 0.6407 0.0099 0.9924", "N": "0.9909 0.0076 0.1911; 0.1652 0.2563 0.1896; 0.0061 0.1674 0.4425; 0.1889 0.4258 0.4439; 0.0175 0.9977 0.6933; 0.1692 0.2477 0.6940; 0.9976 0.1685 0.9450; 0.1647 0.4226 0.9391; 0.9815 0.4898 0.1997; 0.1034 0.7649 0.1567; 0.0043 0.6618 0.4358; 0.1661 0.9056 0.4294; 0.0049 0.4978 0.6900; 0.1672 0.7487 0.6836; 0.9988 0.6706 0.9441; 0.1409 0.8910 0.9473; 0.3309 0.9939 0.1875; 0.5041 0.2578 0.1756; 0.3377 0.1732 0.4272; 0.4852 0.4247 0.4411; 0.3602 0.9808 0.7898; 0.5008 0.2485 0.6875; 0.3543 0.1970 0.9637; 0.4934 0.4158 0.9699; 0.3344 0.5140 0.2013; 0.5200 0.7047 0.2155; 0.3462 0.6387 0.4365; 0.5112 0.9070 0.4397; 0.3309 0.4960 0.6569; 0.5100 0.7450 0.6827; 0.2906 0.6788 0.9634; 0.4684 0.9282 0.9025; 0.6623 0.0016 0.1894; 0.8309 0.2770 0.1971; 0.6692 0.1703 0.4331; 0.8398 0.4142 0.4206; 0.6861 0.0075 0.6840; 0.8365 0.2477 0.6933; 0.6431 0.1986 0.9502; 0.8305 0.4245 0.9392; 0.6908 0.5023 0.2106; 0.8021 0.7357 0.1981; 0.6797 0.6570 0.4241; 0.8406 0.9154 0.4396; 0.6776 0.5001 0.6850; 0.8384 0.7494 0.6900; 0.6461 0.6704 0.9377; 0.8213 0.9191 0.9393"}}, "run_times": ["one phase's search with PET-MAD, and its r²SCAN+rVV10 relaxations in our DFT code, 2 runs (96 atoms): 247 to 610 s each on 8 vCPUs (Intel Xeon).", "r²SCAN+rVV10 relaxations and responses to fields and strains, for 1 phase, in our DFT code (96 atoms): 130 s on one H100.", "the phases relaxed again in r²SCAN, in our DFT code, with steps from PET-MAD (96 atoms): 62 s on 8 vCPUs (AMD EPYC).", "r²SCAN relaxations and responses to fields and strains, for 1 phase, in our DFT code (96 atoms): 96 s on one H100.", "the phases relaxed again in PBEsol, in our DFT code, with steps from PET-MAD (96 atoms): 69 s on 8 vCPUs (AMD EPYC).", "PBEsol relaxations and responses to fields and strains, for 1 phase, in our DFT code (96 atoms): 77 s on one H100.", "the phases relaxed again in LDA, in our DFT code, with steps from PET-MAD (96 atoms): 118 s on 8 vCPUs (Intel Xeon).", "LDA relaxations and responses to fields and strains, for 1 phase, in our DFT code (96 atoms): 67 s on one H100.", "HSE06 relaxations and responses to fields and strains, for 1 phase, in our DFT code (96 atoms): 269 s on one H100."]}